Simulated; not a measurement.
{"formula": "La4GeBi", "space_group": "P2_1/m", "property": "Bader charges", "method": {"name": "r²SCAN, with Bader's analysis of the density", "program": "our DFT code", "known_error": "In our tests on over 100 crystals, our DFT code's and VASP's mean charges of an element differed by 0.01 e in the median, and by about 0.3 e at most, in perchlorates, where our DFT code's match a calculation with all the electrons."}, "notes": ["Sites are numbered by element in the order of the structure's list, and are given only where an element's atoms differ by 0.05 e or more.", "A Bader charge is not an oxidation state: in a salt it's usually smaller, and in an alloy it also counts how the atoms share the space.", "Our own script averages the atoms' charges, and gives any maximum of the density on a bond between two like atoms of a non-metal or metalloid to those atoms.", "The values leave out spin–orbit coupling.", "The remaining notes are on the crystal's structure and ground state.", "r²SCAN can give a metal moments that are too large, or that the real one lacks, and can choose the wrong order."], "caution": "Some of these results are doubtful; see the notes after them.", "structure": {"cell": {"a": 6.15, "b": 7.019, "c": 9.194, "beta": 103.07}, "sites": [["La", "2e", 0.1554, 0.25, 0.0453], ["La", "2e", 0.7937, 0.25, 0.6436], ["La", "4f", 0.3173, 0.5283, 0.7456], ["Ge", "2e", 0.6456, 0.25, 0.9481], ["Bi", "2e", 0.2251, 0.25, 0.4191]], "relaxed_in": "r²SCAN", "starting_structure": "a calculated one from the Alexandria database"}, "values": {"mean_charges_e": null}, "ground_state": {"method": "r²SCAN", "program": "our DFT code", "energy_above_hull_meV_per_atom": 93, "magnetic_order": "antiferromagnetic"}, "notes_on_the_results": {"notes": ["A run for this analysis departs from the ground state's: a moment differs by 0.75 μB. So one of the two isn't converged, or they are in different states. For that reason its figures, which follow, don't count as the crystal's values.", "Bader charges, in e, as each element's mean: La +0.89, Ge −1.88 and Bi −1.67.", "Where an element's atoms differ, their charges by site are: La1 +1.06, La2 +0.95 and La3 +0.77.", "The atoms' regions have mean volumes, in Å³, of: La 28.7, Ge 33.7 and Bi 44.9.", "The remaining notes are on the crystal's structure and ground state.", "Started from a learned potential's guess instead, DFT relaxes the crystal into another form, with space group P2_1/m and 33.74 Å³ per atom, which is 24 meV per atom lower, and which the energy above the hull doesn't count.", "Against the structure on which the magnetic orders were first compared, the lowest one's relaxation strains the crystal by up to 1.6% and shifts atoms by up to 0.07 Å."]}, "run_times": {"this_property": ["Our DFT code, r²SCAN single point with Bader charges, 2 runs (12 atoms, 240 k-points, spin-polarised): 7.2 to 11 min each on 16 vCPUs (AMD EPYC)."]}}